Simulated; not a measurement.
{"material": "β-Al₀.₇₅Ga₁.₂₅O₃/β-Al₁.₅In₀.₅O₃ on β-Al₀.₇₅Ga₁.₂₅O₃(−201)", "family": "junctions of β-Ga₂O₃'s alloys", "design": {"substrate": "beta-Al0.75Ga1.25O3", "face": "-201", "first": "beta-Al0.75Ga1.25O3", "second": "beta-Al1.5In0.5O3"}, "junction": "β-Al₀.₇₅Ga₁.₂₅O₃/β-Al₁.₅In₀.₅O₃ on β-Al₀.₇₅Ga₁.₂₅O₃(−201)", "structure": "β-gallia", "substrate": "β-Al₀.₇₅Ga₁.₂₅O₃", "face": "(−201)", "method": {"program": "dft", "version": "0.2.0 for most permittivities and relaxations of superlattices", "settings": "PAW at 520 eV. Each layer is relaxed in r²SCAN as a strained bulk crystal. Its band edges are those of a dielectric-dependent hybrid, which is PBE0 with its share of exact exchange set once to the inverse of the layer's electronic permittivity in r²SCAN. r²SCAN adds the shifts from a finer k-mesh and from spin–orbit coupling. The potentials at the atoms of an r²SCAN superlattice line up the two layers, whose middles are held while the interfaces relax, and the barriers are the mean of its two interfaces'."}, "check_against_measurements": {"summary": "The barrier for electrons was compared with 10 measured junctions of β-(Al,Ga)₂O₃ on β-Ga₂O₃ (Bhuiyan et al., 2020, 2021 and 2023; Wakabayashi et al., 2018), each a valence offset from photoemission plus measured gaps, with up to 52% Al, which was rounded to eighths. Its mean error was 0.07 eV in a value and 0.12 eV in a change between two junctions, but nine of the ten come from one laboratory and are uncertain by 0.15 to 0.2 eV, and four are on (100), which isn't offered here since its calculated value depends by up to 0.2 eV on where the alloy's cell is cut. The barrier for holes, on which the type of alignment rests, failed its check, and the face's effect, alloys with In or more Al, other substrates and the gaps are unchecked.", "properties": {"barrier for electrons": {"bar": "met", "least_change_taken_as_resolved": "0.2 eV"}}, "failed": {"barrier for holes": "an error in a change of 0.133 eV, against a bar of 0.06 and 0.125 for predicting no change"}}, "warnings": "An alloy is one small ordered cell, the interfaces are undoped, and the atoms don't vibrate. Whether a layer could be grown, or would relax its strain, separate or take another structure, is untested.", "definitions": "The barrier for electrons is the second layer's conduction edge less the first's, and that for holes is the first's valence edge less the second's. Of the four methods, the last is the result, and the only one that the check against measurements speaks of. The substrate only sets the lattice in the plane. Strain is positive under tension, against a lattice that in an alloy is interpolated linearly between calculated ones.", "barriers_from_the_first_layer_into_the_second_eV": {"r²SCAN": {"electrons": 0.338, "holes": -0.328}, "HSE06": {"electrons": 0.244, "holes": -0.308}, "dielectric-dependent hybrid": {"electrons": 0.304, "holes": -0.161}, "that hybrid with spin–orbit coupling": {"electrons": 0.305, "holes": -0.16}}, "calculated_alignment": "staggered (type II)", "layers": [{"material": "β-Al₀.₇₅Ga₁.₂₅O₃", "is_an_ordered_model_of_an_alloy": true, "strains_along_the_cell_vectors_in_the_plane_percent": [0.0, 0.0], "principal_strains_in_the_plane_percent": [-0.0, 0.0], "strain_along_the_growth_percent": -0.1, "mean_bonds_A": {"Al–O": 1.936, "Ga–O": 1.988, "Ga–O in tetrahedra": 1.843}, "electronic_permittivity_r2scan": 3.45, "share_of_exact_exchange": 0.29, "orbitals_of_the_edges_r2scan": {"valence": {"O 2p": 0.985, "Ga 4p": 0.005}, "conduction": {"O 2s": 0.309, "O 2p": 0.052, "Al 3s": 0.131, "Ga 4s": 0.496, "Ga 4p": 0.011}}, "gap_eV": {"r²SCAN": 3.66, "HSE06": 4.795, "dielectric-dependent hybrid": 5.946, "that hybrid with spin–orbit coupling": 5.946}, "structure_before_relaxing_A": {"symbols": ["O", "O", "O", "O", "O", "O", "O", "O", "O", "O", "O", "O", "Al", "Al", "Al", "Ga", "Ga", "Ga", "Ga", "Ga"], "cell": [[14.530355, 0.0, 0.0], [0.0, 2.991, 0.0], [3.385299, 0.0, 4.632968]], "positions": [[3.248361, 0.0, 1.005354], [10.513539, 1.4955, 1.005354], [12.877612, 0.0, 1.019253], [5.612435, 1.4955, 1.019253], [8.104161, 0.0, 1.227737], [15.369338, 1.4955, 1.227737], [9.811494, 0.0, 3.405232], [2.546316, 1.4955, 3.405232], [5.038042, 0.0, 3.613715], [12.30322, 1.4955, 3.613715], [14.667293, 0.0, 3.627614], [7.402115, 1.4955, 3.627614], [4.960633, 0.0, 0.027798], [12.22581, 1.4955, 0.027798], [12.955022, 0.0, 4.60517], [5.689844, 1.4955, 4.60517], [14.525964, 0.0, 1.783693], [7.260786, 1.4955, 1.783693], [3.389691, 0.0, 2.849275], [10.654869, 1.4955, 2.849275]]}, "structure_after_relaxing_A": {"symbols": ["O", "O", "O", "O", "O", "O", "O", "O", "O", "O", "O", "O", "Al", "Al", "Al", "Ga", "Ga", "Ga", "Ga", "Ga"], "cell": [[14.530355, 0.0, 0.0], [0.0, 2.991, 0.0], [3.400521, 0.0, 4.628432]], "positions": [[3.30967, 0.0, 0.994753], [10.526318, 1.4955, 0.982603], [12.834397, -0.0, 0.978918], [5.634833, 1.4955, 0.960119], [8.169045, 0.0, 1.182758], [15.360986, 1.4955, 1.227506], [9.8053, -0.0, 3.434029], [2.484956, 1.4955, 3.448202], [5.045554, 0.0, 3.590169], [12.34493, 1.4955, 3.650314], [14.651813, -0.0, 3.663766], [7.463234, 1.4955, 3.630323], [4.983233, 0.0, 0.006579], [12.187072, 1.4955, 0.017286], [12.986384, 0.0, 4.624654], [5.713188, 1.4955, 4.613588], [14.468438, -0.0, 1.803399], [7.278857, 1.4955, 1.768512], [3.368653, -0.0, 2.856913], [10.691898, 1.4955, 2.849924]]}}, {"material": "β-Al₁.₅In₀.₅O₃", "is_an_ordered_model_of_an_alloy": true, "strains_along_the_cell_vectors_in_the_plane_percent": [-2.1, -1.45], "principal_strains_in_the_plane_percent": [-2.1, -1.45], "strain_along_the_growth_percent": 1.93, "mean_bonds_A": {"In–O": 2.125, "Al–O": 1.954, "Al–O in tetrahedra": 1.767}, "electronic_permittivity_r2scan": 3.22, "share_of_exact_exchange": 0.311, "orbitals_of_the_edges_r2scan": {"valence": {"O 2s": 0.005, "O 2p": 0.971, "Al 3p": 0.018}, "conduction": {"O 2s": 0.281, "O 2p": 0.103, "In 5s": 0.314, "In 5p": 0.027, "Al 3s": 0.266, "Al 3p": 0.009}}, "gap_eV": {"r²SCAN": 3.671, "HSE06": 4.731, "dielectric-dependent hybrid": 6.089, "that hybrid with spin–orbit coupling": 6.091}, "structure_before_relaxing_A": {"symbols": ["O", "O", "O", "O", "O", "O", "O", "O", "O", "O", "O", "O", "In", "Al", "In", "Al", "Al", "Al", "Al", "Al"], "cell": [[14.530355, 0.0, 0.0], [0.0, 2.991, 0.0], [3.450565, 0.0, 4.704523]], "positions": [[3.262524, 0.0, 1.020881], [10.527702, 1.4955, 1.020881], [12.891971, 0.0, 1.034995], [5.626793, 1.4955, 1.034995], [8.121456, 0.0, 1.246699], [15.386634, 1.4955, 1.246699], [9.859464, 0.0, 3.457824], [2.594287, 1.4955, 3.457824], [5.088949, 0.0, 3.669528], [12.354127, 1.4955, 3.669528], [14.718396, 0.0, 3.683641], [7.453219, 1.4955, 3.683641], [4.961024, 0.0, 0.028227], [12.226202, 1.4955, 0.028227], [13.019896, 0.0, 4.676296], [5.754718, 1.4955, 4.676296], [14.551091, 0.0, 1.811241], [7.285913, 1.4955, 1.811241], [3.429829, 0.0, 2.893281], [10.695007, 1.4955, 2.893281]]}, "structure_after_relaxing_A": {"symbols": ["O", "O", "O", "O", "O", "O", "O", "O", "O", "O", "O", "O", "In", "Al", "In", "Al", "Al", "Al", "Al", "Al"], "cell": [[14.530355, 0.0, 0.0], [0.0, 2.991, 0.0], [3.389881, 0.0, 4.743975]], "positions": [[3.07377, -0.0, 1.120465], [10.735732, 1.4955, 1.039953], [13.026446, 0.0, 0.910604], [5.621285, 1.4955, 1.245634], [7.969876, 0.0, 1.407466], [15.309488, 1.4955, 1.292704], [9.950361, 0.0, 3.336509], [2.610749, 1.4955, 3.451271], [4.893791, 0.0, 3.833371], [12.298951, 1.4955, 3.498341], [14.846467, 0.0, 3.62351], [7.184505, 1.4955, 3.704022], [4.935744, 0.0, 0.002674], [12.388781, 1.4955, -0.0583], [12.984492, 0.0, 4.741301], [5.531456, 1.4955, 4.802275], [14.553916, 0.0, 1.824532], [7.190159, 1.4955, 1.942377], [3.36632, 0.0, 2.919443], [10.730078, 1.4955, 2.801598]]}}], "superlattice": {"thicknesses_A": {"β-Al₀.₇₅Ga₁.₂₅O₃": 13.9, "β-Al₁.₅In₀.₅O₃": 14.2}, "atoms_held": [1, 4, 7, 10, 13, 16, 19, 22, 25, 28, 31, 34, 37, 40, 43, 46, 49, 52, 55, 58, 61, 64, 67, 70, 73, 76, 79, 82, 85, 88, 91, 94, 97, 100, 103, 106, 109, 112, 115, 118], "structure_before_relaxing_A": {"symbols": ["O", "O", "O", "O", "O", "O", "O", "O", "O", "O", "O", "O", "O", "O", "O", "O", "O", "O", "O", "O", "O", "O", "O", "O", "O", "O", "O", "O", "O", "O", "O", "O", "O", "O", "O", "O", "Al", "Al", "Al", "Al", "Al", "Al", "Al", "Al", "Al", "Ga", "Ga", "Ga", "Ga", "Ga", "Ga", "Ga", "Ga", "Ga", "Ga", "Ga", "Ga", "Ga", "Ga", "Ga", "O", "O", "O", "O", "O", "O", "O", "O", "O", "O", "O", "O", "O", "O", "O", "O", "O", "O", "O", "O", "O", "O", "O", "O", "O", "O", "O", "O", "O", "O", "O", "O", "O", "O", "O", "O", "In", "In", "In", "Al", "Al", "Al", "In", "In", "In", "Al", "Al", "Al", "Al", "Al", "Al", "Al", "Al", "Al", "Al", "Al", "Al", "Al", "Al", "Al"], "cell": [[14.530355, 0.0, 0.0], [0.0, 2.991, 0.0], [5.840851, 0.0, 28.117221]], "positions": [[3.30967, 0.0, 0.994753], [6.710191, 0.0, 5.623185], [10.110712, 0.0, 10.251617], [10.526318, 1.4955, 0.982603], [13.926839, 1.4955, 5.611035], [2.797005, 1.4955, 10.239467], [12.834397, 0.0, 0.978918], [1.704563, 0.0, 5.60735], [5.105084, 0.0, 10.235782], [5.634833, 1.4955, 0.960119], [9.035354, 1.4955, 5.588551], [12.435875, 1.4955, 10.216983], [8.169045, 0.0, 1.182758], [11.569566, 0.0, 5.81119], [14.970087, 0.0, 10.439622], [0.830631, 1.4955, 1.227506], [4.231152, 1.4955, 5.855938], [7.631673, 1.4955, 10.48437], [9.8053, 0.0, 3.434029], [13.205821, 0.0, 8.062461], [16.606342, 0.0, 12.690893], [2.484956, 1.4955, 3.448202], [5.885477, 1.4955, 8.076634], [9.285998, 1.4955, 12.705066], [5.045554, 0.0, 3.590169], [8.446075, 0.0, 8.218601], [11.846596, 0.0, 12.847033], [12.34493, 1.4955, 3.650314], [15.745451, 1.4955, 8.278746], [4.615617, 1.4955, 12.907178], [14.651813, 0.0, 3.663766], [3.521979, 0.0, 8.292198], [6.9225, 0.0, 12.92063], [7.463234, 1.4955, 3.630323], [10.863755, 1.4955, 8.258755], [14.264276, 1.4955, 12.887187], [4.983233, 0.0, 0.006579], [8.383754, 0.0, 4.635011], [11.784275, 0.0, 9.263443], [12.187072, 1.4955, 0.017286], [1.057238, 1.4955, 4.645718], [4.457759, 1.4955, 9.27415], [12.986384, 0.0, 4.624654], [16.386905, 0.0, 9.253086], [5.257071, 0.0, 13.881518], [5.713188, 1.4955, 4.613588], [9.113709, 1.4955, 9.24202], [12.51423, 1.4955, 13.870452], [14.468438, 0.0, 1.803399], [3.338604, 0.0, 6.431831], [6.739125, 0.0, 11.060263], [7.278857, 1.4955, 1.768512], [10.679378, 1.4955, 6.396944], [14.079899, 1.4955, 11.025376], [3.368653, 0.0, 2.856913], [6.769174, 0.0, 7.485345], [10.169695, 0.0, 12.113777], [10.691898, 1.4955, 2.849924], [14.092419, 1.4955, 7.478356], [2.962585, 1.4955, 12.106788], [13.275333, 0.0, 15.005761], [16.665214, 0.0, 19.749736], [5.52474, 0.0, 24.493711], [6.40694, 1.4955, 14.925249], [9.796821, 1.4955, 19.669224], [13.186702, 1.4955, 24.413199], [8.697654, 0.0, 14.7959], [12.087535, 0.0, 19.539875], [15.477416, 0.0, 24.28385], [15.822848, 1.4955, 15.13093], [4.682374, 1.4955, 19.874905], [8.072255, 1.4955, 24.61888], [3.641084, 0.0, 15.292762], [7.030965, 0.0, 20.036737], [10.420846, 0.0, 24.780712], [10.980696, 1.4955, 15.178], [14.370577, 1.4955, 19.921975], [17.760458, 1.4955, 24.66595], [5.621569, 0.0, 17.221805], [9.01145, 0.0, 21.96578], [12.401331, 0.0, 26.709755], [12.812312, 1.4955, 17.336567], [16.202193, 1.4955, 22.080542], [19.592074, 1.4955, 26.824517], [15.095354, 0.0, 17.718667], [18.485235, 0.0, 22.462642], [7.344761, 0.0, 27.206617], [7.970159, 1.4955, 17.383637], [11.36004, 1.4955, 22.127612], [14.749921, 1.4955, 26.871587], [10.517675, 0.0, 17.508806], [13.907556, 0.0, 22.252781], [17.297437, 0.0, 26.996756], [17.386068, 1.4955, 17.589318], [6.245594, 1.4955, 22.333293], [9.635475, 1.4955, 27.077268], [15.137307, 0.0, 13.88797], [3.996833, 0.0, 18.631945], [7.386714, 0.0, 23.37592], [8.059989, 1.4955, 13.826996], [11.44987, 1.4955, 18.570971], [14.839751, 1.4955, 23.314946], [8.6557, 0.0, 18.626597], [12.045581, 0.0, 23.370572], [15.435462, 0.0, 28.114547], [15.733019, 1.4955, 18.687571], [19.1229, 1.4955, 23.431546], [2.141575, 1.4955, 0.0583], [10.225124, 0.0, 15.709828], [13.615005, 0.0, 20.453803], [17.004886, 0.0, 25.197778], [17.391722, 1.4955, 15.827673], [6.251248, 1.4955, 20.571648], [9.641129, 1.4955, 25.315623], [13.567883, 0.0, 16.804739], [16.957764, 0.0, 21.548714], [5.81729, 0.0, 26.292689], [6.401286, 1.4955, 16.686894], [9.791167, 1.4955, 21.430869], [13.181048, 1.4955, 26.174844]]}, "structure_after_relaxing_A": {"symbols": ["O", "O", "O", "O", "O", "O", "O", "O", "O", "O", "O", "O", "O", "O", "O", "O", "O", "O", "O", "O", "O", "O", "O", "O", "O", "O", "O", "O", "O", "O", "O", "O", "O", "O", "O", "O", "Al", "Al", "Al", "Al", "Al", "Al", "Al", "Al", "Al", "Ga", "Ga", "Ga", "Ga", "Ga", "Ga", "Ga", "Ga", "Ga", "Ga", "Ga", "Ga", "Ga", "Ga", "Ga", "O", "O", "O", "O", "O", "O", "O", "O", "O", "O", "O", "O", "O", "O", "O", "O", "O", "O", "O", "O", "O", "O", "O", "O", "O", "O", "O", "O", "O", "O", "O", "O", "O", "O", "O", "O", "In", "In", "In", "Al", "Al", "Al", "In", "In", "In", "Al", "Al", "Al", "Al", "Al", "Al", "Al", "Al", "Al", "Al", "Al", "Al", "Al", "Al", "Al"], "cell": [[14.530355, 0.0, 0.0], [0.0, 2.991, 0.0], [5.840851, 0.0, 28.117221]], "positions": [[3.224475, -0.0, 0.927933], [6.710191, 0.0, 5.623185], [10.10414, -0.0, 10.251528], [10.721163, 1.4955, 0.999487], [13.926839, 1.4955, 5.611035], [2.811487, 1.4955, 10.197018], [12.966137, 0.0, 0.858816], [1.704563, 0.0, 5.60735], [5.095677, -0.0, 10.271902], [5.522637, 1.4955, 0.892617], [9.035354, 1.4955, 5.588551], [12.413576, 1.4955, 10.205683], [7.947945, -0.0, 1.27775], [11.569566, 0.0, 5.81119], [14.972348, -0.0, 10.453491], [0.919206, 1.4955, 1.219263], [4.231152, 1.4955, 5.855938], [7.61135, 1.4955, 10.47858], [9.79833, 0.0, 3.405909], [13.205821, 0.0, 8.062461], [16.804959, 0.0, 12.591916], [2.507742, 1.4955, 3.453552], [5.885477, 1.4955, 8.076634], [9.259157, 1.4955, 12.680361], [5.050587, 0.0, 3.546393], [8.446075, 0.0, 8.218601], [11.765521, -0.0, 12.95333], [12.358838, 1.4955, 3.660785], [15.745451, 1.4955, 8.278746], [4.686948, 1.4955, 12.987142], [14.661873, 0.0, 3.649392], [3.521979, 0.0, 8.292198], [6.951419, -0.0, 12.969346], [7.440815, 1.4955, 3.670247], [10.863755, 1.4955, 8.258755], [14.086829, 1.4955, 12.851156], [4.889022, -0.0, -0.055527], [8.383754, 0.0, 4.635011], [11.76972, -0.0, 9.254842], [12.337763, 1.4955, -0.109834], [1.057238, 1.4955, 4.645718], [4.463528, 1.4955, 9.260354], [12.998073, 0.0, 4.622161], [16.386905, 0.0, 9.253086], [5.303095, -0.0, 13.955565], [5.699814, 1.4955, 4.622001], [9.113709, 1.4955, 9.24202], [12.395273, 1.4955, 13.997744], [14.544061, 0.0, 1.769314], [3.338604, 0.0, 6.431831], [6.74863, -0.0, 11.107899], [7.080389, 1.4955, 1.844847], [10.679378, 1.4955, 6.396944], [14.05151, 1.4955, 11.000031], [3.35486, 0.0, 2.793675], [6.769174, 0.0, 7.485345], [10.149488, -0.0, 12.120592], [10.718638, 1.4955, 2.860661], [14.092419, 1.4955, 7.478356], [3.136, 1.4955, 12.027075], [13.345179, 0.0, 15.068159], [16.665214, 0.0, 19.749736], [5.520008, -0.0, 24.488379], [6.234286, 1.4955, 14.930078], [9.796821, 1.4955, 19.669224], [13.135059, 1.4955, 24.473069], [8.590421, -0.0, 14.896847], [12.087535, 0.0, 19.539875], [15.467485, -0.0, 24.271202], [15.960284, 1.4955, 15.138645], [4.682374, 1.4955, 19.874905], [8.070964, 1.4955, 24.637681], [3.858409, 0.0, 15.208261], [7.030965, 0.0, 20.036737], [10.394845, 0.0, 24.73464], [10.901649, 1.4955, 15.205283], [14.370577, 1.4955, 19.921975], [17.758577, 1.4955, 24.656607], [5.655702, -0.0, 17.277976], [9.01145, 0.0, 21.96578], [12.183998, -0.0, 26.799177], [12.813478, 1.4955, 17.348828], [16.202193, 1.4955, 22.080542], [19.607859, 1.4955, 26.828898], [15.112417, 0.0, 17.739347], [18.485235, 0.0, 22.462642], [7.410423, 0.0, 27.115106], [7.983311, 1.4955, 17.362441], [11.36004, 1.4955, 22.127612], [14.624351, 1.4955, 26.864034], [10.517548, -0.0, 17.528645], [13.907556, 0.0, 22.252781], [17.270047, -0.0, 26.956795], [17.440746, 1.4955, 17.532715], [6.245594, 1.4955, 22.333293], [9.787495, 1.4955, 27.08426], [15.20185, 0.0, 13.93043], [3.996833, 0.0, 18.631945], [7.397873, 0.0, 23.381944], [7.919634, 1.4955, 13.954624], [11.44987, 1.4955, 18.570971], [14.825955, 1.4955, 23.324509], [8.643244, -0.0, 18.632568], [12.045581, 0.0, 23.370572], [15.397102, -0.0, 28.066612], [15.750806, 1.4955, 18.686973], [19.1229, 1.4955, 23.431546], [2.25122, 1.4955, -0.066495], [10.155012, -0.0, 15.756522], [13.615005, 0.0, 20.453803], [16.994359, 0.0, 25.161335], [17.56942, 1.4955, 15.749673], [6.251248, 1.4955, 20.571648], [9.660676, 1.4955, 25.313496], [13.585551, -0.0, 16.860322], [16.957764, 0.0, 21.548714], [5.832397, 0.0, 26.27476], [6.387729, 1.4955, 16.696595], [9.791167, 1.4955, 21.430869], [13.007229, 1.4955, 26.259715]]}}, "run_times": ["r²SCAN relaxation of a strained layer in the DFT code, 2 runs (20 atoms): 45 to 56 s each on 16 vCPUs (AMD EPYC, Intel Xeon).", "r²SCAN bands and permittivity of a strained layer in the DFT code, 2 runs (20 atoms): 38 to 48 s each on 16 vCPUs (AMD EPYC).", "r²SCAN, HSE06, dielectric-dependent hybrid and spin–orbit levels of a strained layer in the DFT code, 2 runs (20 atoms): 27 to 89 s each on 16 vCPUs (AMD EPYC).", "r²SCAN relaxation of the superlattice (120 atoms): 49 s on 16 vCPUs (AMD EPYC)."]}